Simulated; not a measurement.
{"formula": "CaYMgIn", "space_group": "F-43m", "property": "Bader charges", "method": {"name": "r²SCAN, with Bader's analysis of the density", "program": "our DFT code", "known_error": "In our tests on over 100 crystals, our DFT code's and VASP's mean charges of an element differed by 0.01 e in the median, and by about 0.3 e at most, in perchlorates, where our DFT code's match a calculation with all the electrons."}, "notes": ["A Bader charge is not an oxidation state: in a salt it's usually smaller, and in an alloy it also counts how the atoms share the space.", "Our own script averages the atoms' charges, and gives any maximum of the density on a bond between two like atoms of a non-metal or metalloid to those atoms.", "Electrons between the atoms, as in an electride, count as an atom's unless the density has a maximum there."], "values": {"mean_charges_e": {"Ca": 1.27, "Y": 1.22, "Mg": -0.23, "In": -2.26}, "mean_basin_volumes_Å3": {"Ca": 15.5, "Y": 22.0, "Mg": 26.0, "In": 46.9}}, "structure": {"cell": {"a": 7.615}, "sites": [["Ca", "4a", 0, 0, 0], ["Y", "4b", 0.5, 0.5, 0.5], ["Mg", "4c", 0.25, 0.25, 0.25], ["In", "4d", 0.75, 0.75, 0.75]], "relaxed_in": "r²SCAN", "starting_structure": "a calculated one from the Alexandria database"}, "ground_state": {"method": "r²SCAN", "program": "our DFT code", "energy_above_hull_meV_per_atom": 37, "magnetic_order": "none"}, "run_times": {"this_property": ["Our DFT code, r²SCAN single point with Bader charges (4 atoms, 2,000 k-points): 10 s on 4 vCPUs (AMD EPYC)."]}}